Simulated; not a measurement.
{"title": "Later ligand exchange, on hydroxylated monoclinic ZrO₂(-111), with 4.5 bridging OH per nm²: first Zr(NMe₂)₄ binds at O–H and loses NMe₂ as HNMe₂; and in this step the grafted group loses NMe₂ as HNMe₂ to another O–H", "sort": "later ligand exchange", "process": "Steps of this sort occur in a precursor's half-cycle of atomic layer deposition. These molecules and this surface are one of many combinations that were calculated for comparison, and need not be a working process.", "equation": "O–H* + O–Zr(NMe₂)₃* → (O)₂Zr(NMe₂)₂* + HNMe₂", "notation": "A star marks what is bound to the surface. The atoms before a grafted atom count the surface's hydrogens that its ligands have taken, and it may be bonded to more. NMe₂ is dimethylamido.", "surface": "hydroxylated monoclinic ZrO₂(-111), with 4.5 bridging OH per nm², carrying the product of O–H* + Zr(NMe₂)₄ → O–Zr(NMe₂)₃* + HNMe₂. Its Zr atom is bonded to two O of the face's own", "molecules": ["Zr(NMe₂)₄, tetrakis(dimethylamido)zirconium (TDMAZ)", "HNMe₂, dimethylamine"], "series": [{"series": "on several surfaces: first Zr(NMe₂)₄ binds at X–H and loses NMe₂ as HNMe₂; and in this step the grafted group loses NMe₂ as HNMe₂ to another X–H", "what_changes": "the surface", "here": "hydroxylated monoclinic ZrO₂(-111), with 4.5 bridging OH per nm²"}, {"series": "on hydroxylated monoclinic ZrO₂(-111), with 4.5 bridging OH per nm²: first ZrL₄ binds at O–H and loses L as HL; and in this step the grafted group loses L as HL to another O–H", "what_changes": "the ligand L", "here": "NMe₂"}, {"series": "on hydroxylated monoclinic ZrO₂(-111), with 4.5 bridging OH per nm²: first a precursor of Zr binds at O–H and loses NMe₂ as HNMe₂; and in this step the grafted group loses NMe₂ as HNMe₂ to another O–H", "what_changes": "the rest of the precursor", "here": "Zr(NMe₂)₄"}, {"series": "on hydroxylated monoclinic ZrO₂(-111), with 4.5 bridging OH per nm²: Zr(NMe₂)₄ loses one NMe₂ after another, the first as it arrives from the gas", "what_changes": "the number of ligands already lost", "here": 1}], "method": {"slab": "The slab was cut from the bulk crystal, with 3 trilayers, of which the lowest is held. Water was split on it, at places that were sought with the learned potential PET-MAD and ranked in r²SCAN+rVV10. Its back has the same ending, which is held too. The cell has r²SCAN+rVV10's own lattice constants. Every OH bridges two Zr, whereas half of those on the like face of HfO₂ are terminal, so the two differ in their sites as well as their cation. For this record DFT relaxed all but the 45 held atoms of the slab's 153 (Zr₃₇C₆H₂₉N₃O₇₈), in a periodic cell of 11.97 by 12.18 Å at 114° (1.33 nm²) that is 27.5 Å high.", "dft": "Plane-wave PAW DFT in our DFT code, with a cutoff of 540 eV (around which the plane waves fade out), the Γ point alone, Gaussian smearing of 0.01 eV and a dipole correction. Each gas is one molecule in a box, at the same cutoff. Structures were converged on r²SCAN+rVV10's own forces, to 0.03 eV/Å unless a doubt says otherwise, by our optimiser, in which a learned potential only chooses the next point. Each energy is then a single point with a search for lower electronic states, magnetic ones included. The values in HSE06-D3(BJ), rev-vdW-DF2, RPBE and ωB97M-V are such single points on r²SCAN+rVV10's structures, and not those methods' own minima or saddles. RPBE has no dispersion term, so can put a state that dispersion binds, as it does a large adsorbed molecule, far too high.", "search": "Paths were searched with the potential PET-MAD (PET-MAD-S 1.6, learned from r²SCAN without spin), with D3(BJ) added. From 24 choices of reacting atoms it relaxed 213 poses with the bonds half made, tried to climb from 32 of them to saddles, and drove the bonds from 20 other starts, and found 37 paths, repeats included. The choices were of these sorts: at an OH bonded to two Zr, with that group's own hydrogen; at an O atom bonded to three Zr, with the proton of a neighbour, an OH bonded to two Zr; with the proton of an OH bonded to two Zr, the Zr keeping the bonds that it has. A second learned potential made 182 further searches for saddles. The path that is given began as the second potential's proposal. 8 of the lowest paths were then tried in DFT. The record gives one that runs downhill from the gas if there is one, and otherwise the lowest, preferring those without side reactions. Each saddle has a negative curvature in DFT, and was followed down on both sides. A lower path, or another reaction altogether, may exist.", "zero_point_terms": "They are harmonic, from the vibrations of 14 atoms at and around the reacting bonds, with all the others held. Each is for r²SCAN+rVV10's own states, and needn't suit a method whose value is between others."}, "known_errors": ["This sort of step missed our check against measurements. Against 4 measured apparent activation energies, of silanes with silica's OH and of water with Al–CH₃, with zero-point terms added, r²SCAN+rVV10 was off by 0.27 eV on average (31% of their mean size), and too low in 2. On the same structures the error was 0.26 eV (30%) in HSE06-D3(BJ), 0.28 eV (33%) in rev-vdW-DF2, 0.48 eV (56%) in RPBE. Of 5 differences over 0.3 eV between those cases, r²SCAN+rVV10 had the right sign in 3, and was off by 0.45 eV (55%) on average. One reference was measured in supercritical CO₂, and one is our slope through two measured rates. No barrier of a metal precursor, or on a nitride, was checked. As a rough test of energies, one molecule's ligand exchanges in r²SCAN+rVV10 released this share of a whole cycle's measured heat, which includes the film's condensation: 72% for Al₂O₃.", "In 97 random steps of this kind, searched with one potential, a second search with twice the tries found a path more than 0.1 eV lower, or one with no barrier, in 16, where barriers averaged 0.9 eV. Three slower ones hadn't ended, and neither search can find a mechanism that wasn't among its routes.", "On our structures, mostly of non-metals, VASP's single points repeated 133 of r²SCAN+rVV10's barriers to 0.008 eV on average (1% of their mean size), and 159 reaction energies to 0.012 eV (1%). A finer k-mesh moved such values by under 0.01 eV on average (under 1%), and by 0.17 eV at most.", "Energies are electronic ones, extrapolated to no smearing, with no zero-point, thermal or entropy terms and no spin–orbit coupling. They hold for this slab and coverage, and the slab's size wasn't varied for this case."], "doubts": ["Some of these results are doubtful; see the notes after them."], "reacting_bonds": {"site_and_mechanism": "with the proton of an OH bonded to two Zr, the Zr keeping the bonds that it has", "bonds_to_form": ["H123–N137"], "bonds_to_break": ["O117–H123"], "bonds_free_to_break_or_stay": ["Zr103–N137", "Zr126–N137"]}, "outcome": "One saddle was found on the path. The path's largest rise is from the surface before the step to the products apart.", "values": [{"quantity": "barrier", "definition": "The energy of the saddle less that of the surface before the step.", "eV": {"r²SCAN+rVV10": 1.2, "HSE06-D3(BJ)": 1.26, "rev-vdW-DF2": 1.09, "RPBE": 0.85, "ωB97M-V": 1.39}, "agreement": "The slab's 4 methods with dispersion span 0.30 eV, or 25% of r²SCAN+rVV10's value.", "zero_point_term_to_add_eV": {"r²SCAN+rVV10": -0.13}}, {"quantity": "reverse barrier", "definition": "The energy of the saddle less that of the path's end.", "eV": {"r²SCAN+rVV10": 0.58, "HSE06-D3(BJ)": 0.61, "rev-vdW-DF2": 0.61, "RPBE": 0.68, "ωB97M-V": 0.66}, "agreement": "The slab's 4 methods with dispersion span 0.08 eV, or 14% of r²SCAN+rVV10's value.", "zero_point_term_to_add_eV": {"r²SCAN+rVV10": -0.19}}, {"quantity": "largest rise, with further reactions", "definition": "Each method's own largest rise from one state to a later one, between the reactants and the products, among the states that it calculated. In r²SCAN+rVV10 it's from the surface before the step to the products apart. It isn't that of the equation as written, since other bonds have changed too (in the surface after the step, Zr100–N146 parted).", "eV": {"r²SCAN+rVV10": 1.57, "HSE06-D3(BJ)": 1.54, "rev-vdW-DF2": 1.33, "RPBE": 0.85, "ωB97M-V": 1.71}, "agreement": "The slab's 4 methods with dispersion span 0.38 eV, or 24% of r²SCAN+rVV10's value.", "zero_point_term_to_add_eV": {"r²SCAN+rVV10": -0.03}}, {"quantity": "reaction energy, with further reactions", "definition": "The energy of the products apart less that of the surface before the step. It's negative where the step releases energy. The surface after was relaxed from this path's end, and may not be in its lowest form. It isn't that of the equation as written, since other bonds have changed too (in the surface after the step, Zr100–N146 parted).", "eV": {"r²SCAN+rVV10": 1.57, "HSE06-D3(BJ)": 1.54, "rev-vdW-DF2": 1.33, "RPBE": 0.32, "ωB97M-V": 1.71}, "agreement": "The slab's 4 methods with dispersion agree on the sign, and span 0.38 eV, or 24% of r²SCAN+rVV10's value. RPBE, without dispersion, has the same sign as r²SCAN+rVV10.", "zero_point_term_to_add_eV": {"r²SCAN+rVV10": -0.03}}, {"quantity": "reaction energy to the lowest product found", "definition": "The same equation's energy, to the lowest product found, which DFT relaxed from a like state that this or another case had reached on the same face. This case's series take this value. In it O94 is bonded to Zr91, Zr100 and Zr98; Zr100 is bonded to O119, O113, O94, O79, O107, O109 and O89; O117 is bonded to Zr91, Zr126 and Zr103; Zr126 is bonded to O119, N128, O117, O118 and N137.", "eV": {"r²SCAN+rVV10": 0.64, "HSE06-D3(BJ)": 0.68, "rev-vdW-DF2": 0.42, "RPBE": -0.89, "ωB97M-V": 0.68}, "agreement": "The slab's 4 methods with dispersion agree on the sign, and span 0.26 eV, or 41% of r²SCAN+rVV10's value. RPBE, without dispersion, has the opposite sign to r²SCAN+rVV10."}, {"quantity": "reaction energy before anything leaves", "definition": "The energy of the path's end less that of the surface before the step.", "eV": {"r²SCAN+rVV10": 0.62, "HSE06-D3(BJ)": 0.66, "rev-vdW-DF2": 0.47, "RPBE": 0.17, "ωB97M-V": 0.73}, "agreement": "The slab's 4 methods with dispersion agree on the sign, and span 0.26 eV, or 42% of r²SCAN+rVV10's value. RPBE, without dispersion, has the same sign as r²SCAN+rVV10.", "zero_point_term_to_add_eV": {"r²SCAN+rVV10": 0.06}}, {"quantity": "desorption energy of what leaves, with further reactions", "definition": "The energy of the products apart less that of the path's end. It includes the surface's relaxation afterwards, and no barrier to it was searched for. It isn't that of the equation as written, since other bonds have changed too (in the surface after the step, Zr100–N146 parted).", "eV": {"r²SCAN+rVV10": 0.95, "HSE06-D3(BJ)": 0.88, "rev-vdW-DF2": 0.85, "RPBE": 0.15, "ωB97M-V": 0.98}, "agreement": "The slab's 4 methods with dispersion agree on the sign, and span 0.13 eV, or 14% of r²SCAN+rVV10's value. RPBE, without dispersion, has the same sign as r²SCAN+rVV10.", "zero_point_term_to_add_eV": {"r²SCAN+rVV10": -0.08}}], "rate_constants": {"about": "log₁₀ of rates in s⁻¹ over one saddle at one site, by harmonic transition-state theory. Each takes its method's energies, and r²SCAN+rVV10's quantum vibrations of the atoms that the zero-point terms cover, with those under 50 cm⁻¹ raised to that. The spread is that of the methods with dispersion. It isn't the whole error, since tunnelling, other paths, anharmonic motion and the other atoms' entropy are left out. None is given where a barrier is too low for the theory, or from a molecule that the method binds by under 3kT. They haven't been checked against measurements, and aren't rates of growth or etching.", "tables": [{"of": "From the surface before the step over the saddle. The products lie above this saddle, so the whole step can be far slower.", "rates": [{"celsius": 100, "log10_per_second": {"r²SCAN+rVV10": -1.4, "HSE06-D3(BJ)": -2.2, "rev-vdW-DF2": 0.2, "RPBE": 3.4, "ωB97M-V": -3.9}, "spread_in_decades": 4.1}, {"celsius": 200, "log10_per_second": {"r²SCAN+rVV10": 1.7, "HSE06-D3(BJ)": 1.1, "rev-vdW-DF2": 3.0, "RPBE": 5.5, "ωB97M-V": -0.3}, "spread_in_decades": 3.3}, {"celsius": 300, "log10_per_second": {"r²SCAN+rVV10": 3.8, "HSE06-D3(BJ)": 3.2, "rev-vdW-DF2": 4.8, "RPBE": 6.9, "ωB97M-V": 2.1}, "spread_in_decades": 2.7}, {"celsius": 400, "log10_per_second": {"r²SCAN+rVV10": 5.2, "HSE06-D3(BJ)": 4.7, "rev-vdW-DF2": 6.1, "RPBE": 7.8, "ωB97M-V": 3.8}, "spread_in_decades": 2.3}]}, {"of": "Backwards from the path's end over the saddle. The molecule can desorb instead, so this doesn't rank gases by how readily they react.", "rates": [{"celsius": 100, "log10_per_second": {"r²SCAN+rVV10": 7.3, "HSE06-D3(BJ)": 7.0, "rev-vdW-DF2": 6.9, "RPBE": null, "ωB97M-V": 6.2}, "spread_in_decades": 1.1}, {"celsius": 200, "log10_per_second": {"r²SCAN+rVV10": 8.5, "HSE06-D3(BJ)": 8.2, "rev-vdW-DF2": 8.2, "RPBE": null, "ωB97M-V": 7.6}, "spread_in_decades": 0.9}, {"celsius": 300, "log10_per_second": {"r²SCAN+rVV10": 9.3, "HSE06-D3(BJ)": 9.1, "rev-vdW-DF2": 9.0, "RPBE": null, "ωB97M-V": 8.6}, "spread_in_decades": 0.7}, {"celsius": 400, "log10_per_second": {"r²SCAN+rVV10": 9.9, "HSE06-D3(BJ)": 9.7, "rev-vdW-DF2": 9.6, "RPBE": null, "ωB97M-V": 9.2}, "spread_in_decades": 0.7}]}]}, "states": {"about": "All of these are r²SCAN+rVV10's, unless a key names another method. An atom's number is its place in the cell, and a bonded neighbour is any atom within about 1.3 times the sum of the covalent radii, which at a saddle can be a mere contact. Energies count from the surface before the step, with any arriving gas far away. An imaginary wavenumber is from DFT's curvature along a direction that the optimiser's model gave, so its size is a lower limit. A slab's gap and edges are those of the whole thin slab at its k-points, surface states and underside included, so they aren't the material's own. Where a molecule has no bound empty level, its LUMO is a state of its box. The dipole is the whole cell's, and is positive where its positive end is on top.", "in_order": [{"state": "the surface before the step", "is": "a minimum", "energy_eV": 0.0, "lengths_Å": {"H123–N137": 3.07, "O117–H123": 0.96, "Zr103–N137": 2.43, "Zr126–N137": 2.21}, "bonded_neighbours_Å": {"Zr103": "O82 2.08, O111 2.12, O114 2.15, O107 2.20, O86 2.21, O117 2.24, N137 2.43", "O117": "H123 0.96, Zr91 2.17, Zr103 2.24", "H123": "O117 0.96", "Zr126": "O119 1.91, O107 2.20, N128 2.09, N146 2.19, N137 2.21, C147 2.86, C136 2.89", "N137": "C138 1.47, C136 1.48, Zr126 2.21, Zr103 2.43"}, "bader_charges_e": {"Zr103": 2.67, "O117": -1.27, "H123": 0.57, "Zr126": 2.45, "N137": -1.26}, "gap_eV": {"r²SCAN+rVV10": 3.15, "HSE06-D3(BJ)": 4.14}, "band_edges_from_the_vacuum_eV": {"r²SCAN+rVV10": {"highest_filled": -4.98, "lowest_empty": -1.83}, "HSE06-D3(BJ)": {"highest_filled": -5.58, "lowest_empty": -1.44}}, "dipole_e_Å": 0.21}, {"state": "the path's start", "is": "a minimum", "energy_eV": 0.0, "lengths_Å": {"H123–N137": 3.06, "O117–H123": 0.96, "Zr103–N137": 2.42, "Zr126–N137": 2.21}}, {"state": "the saddle", "is": "a saddle", "energy_eV": 1.2, "lengths_Å": {"H123–N137": 1.35, "O117–H123": 1.18, "Zr103–N137": 3.28, "Zr126–N137": 2.24}, "angles_deg": {"O117–H123–N137": 172, "Zr103–N137–H123": 44, "Zr126–N137–H123": 102}, "imaginary_wavenumber_per_cm": 881, "bonded_neighbours_Å": {"Zr103": "O82 1.95, O111 2.10, O117 2.13, O86 2.18, O107 2.21, O114 2.21", "O117": "H123 1.18, Zr91 2.09, Zr103 2.13", "H123": "O117 1.18, N137 1.35", "Zr126": "O119 1.93, O107 2.24, N128 2.08, N146 2.16, N137 2.24, C147 2.88", "N137": "H123 1.35, C138 1.46, C136 1.47, Zr126 2.24"}, "bader_charges_e": {"Zr103": 2.64, "O117": -1.3, "H123": 0.56, "Zr126": 2.46, "N137": -1.24}, "gap_eV": {"r²SCAN+rVV10": 3.29, "HSE06-D3(BJ)": 4.24}, "dipole_e_Å": 0.33}, {"state": "the path's end", "is": "a minimum", "energy_eV": 0.62, "lengths_Å": {"H123–N137": 1.04, "O117–H123": 3.55, "Zr103–N137": 3.26, "Zr126–N137": 2.4}, "bonded_neighbours_Å": {"Zr103": "O82 1.95, O117 2.00, O111 2.11, O107 2.20, O114 2.27, O86 2.28", "O117": "Zr103 2.00, Zr91 2.01", "H123": "N137 1.04", "Zr126": "O119 1.87, O107 2.14, N128 2.10, N146 2.20, N137 2.40, C147 2.84", "N137": "H123 1.04, C138 1.48, C136 1.48, Zr126 2.40"}, "bader_charges_e": {"Zr103": 2.62, "O117": -1.25, "H123": 0.43, "Zr126": 2.45, "N137": -1.17}, "gap_eV": {"r²SCAN+rVV10": 3.58, "HSE06-D3(BJ)": 4.59}, "dipole_e_Å": 0.49}, {"state": "the surface after the step", "is": "a minimum", "bonded_neighbours_Å": {"Zr103": "O82 2.01, O117 2.02, O111 2.07, O114 2.22, O86 2.30, O107 2.35, N128 2.74", "O117": "Zr91 1.99, Zr103 2.02", "Zr126": "O119 1.90, O107 1.99, N146 2.07, N128 2.11"}, "bader_charges_e": {"Zr103": 2.62, "O117": -1.25, "Zr126": 2.4}, "gap_eV": {"r²SCAN+rVV10": 3.84, "HSE06-D3(BJ)": 4.83}, "band_edges_from_the_vacuum_eV": {"r²SCAN+rVV10": {"highest_filled": -5.5, "lowest_empty": -1.65}, "HSE06-D3(BJ)": {"highest_filled": -6.1, "lowest_empty": -1.27}}, "dipole_e_Å": 0.39, "other_bonds_since_the_reactants": "Zr103–N128 formed, and Zr100–N146 parted"}, {"state": "the leaving gas", "is": "a molecule of C₂H₇N", "lengths_Å": {"H123–N137": 1.01}, "bonded_neighbours_Å": {"H123": "N137 1.01", "N137": "H123 1.01, C138 1.45, C136 1.45"}, "bader_charges_e": {"H123": 0.34, "N137": -1.03}, "homo_lumo_gap_eV": {"r²SCAN+rVV10": 5.14, "HSE06-D3(BJ)": 5.59}}]}, "structures": {"about": "Positions in Å of the reacting groups and the atoms that hold them, with the vacuum along +z. The slab is periodic in its plane, so two bonded atoms may be printed a cell apart. The minima and saddles are r²SCAN+rVV10's.", "the path's start": "O82 -0.21 2.79 13.21; O86 -3.05 3.59 13.54; Zr91 1.53 1.77 13.99; Zr103 -1.24 3.64 14.81; O107 -2.14 1.66 15.10; O111 0.20 5.21 14.85; O114 -2.33 5.47 15.07; O117 0.52 2.60 15.72; O119 -4.44 1.56 16.40; H123 1.08 3.21 16.22; Zr126 -2.71 1.56 17.23; N128 -3.00 1.43 19.29; C136 -2.96 4.42 17.57; N137 -1.82 3.58 17.16; C138 -0.71 3.87 18.07; H139 -3.24 4.21 18.61; H140 -3.84 4.25 16.95; H141 -2.71 5.49 17.49; H142 0.05 3.08 18.04; H143 -0.22 4.82 17.82; H144 -1.06 3.95 19.10; N146 -1.71 -0.37 16.97; C147 -0.38 -0.10 17.52", "the saddle": "O82 -0.17 2.89 13.12; O86 -3.03 3.58 13.51; Zr91 1.52 1.82 14.10; Zr103 -1.16 3.64 14.62; O107 -2.11 1.73 15.18; O111 0.18 5.26 14.78; O114 -2.34 5.45 15.11; O117 0.42 2.67 15.67; O119 -4.33 1.81 16.50; H123 -0.15 2.70 16.70; Zr126 -2.63 1.46 17.34; N128 -3.39 1.22 19.26; C136 -1.50 4.20 17.83; N137 -0.93 2.85 17.80; C138 0.05 2.74 18.89; H139 -1.87 4.45 18.83; H140 -2.35 4.30 17.14; H141 -0.77 4.97 17.53; H142 0.51 1.75 18.89; H143 0.85 3.48 18.75; H144 -0.41 2.92 19.86; N146 -1.81 -0.50 17.00; C147 -0.43 -0.40 17.50", "the path's end": "O82 -0.18 2.91 13.09; O86 -3.06 3.62 13.49; Zr91 1.48 1.85 14.12; Zr103 -1.10 3.62 14.65; O107 -2.24 1.82 15.22; O111 0.18 5.28 14.82; O114 -2.35 5.43 15.20; O117 0.38 2.65 15.60; O119 -4.55 1.48 16.43; H123 -2.44 4.48 16.74; Zr126 -2.87 1.56 17.25; N128 -3.12 1.34 19.32; C136 -3.67 4.41 18.32; N137 -2.48 3.90 17.60; C138 -1.24 4.18 18.35; H139 -3.76 3.89 19.27; H140 -4.56 4.23 17.71; H141 -3.58 5.48 18.49; H142 -0.37 3.86 17.77; H143 -1.14 5.25 18.56; H144 -1.26 3.65 19.30; N146 -1.76 -0.31 16.96; C147 -0.45 0.09 17.49"}, "notes_on_the_results": {"doubts": ["By the surface after the step, Zr100–N146 parted too. The equation doesn't show that, and the energies include it.", "This path's product lies 0.9 eV above the lowest that was found in r²SCAN+rVV10, so the rise to it is this path's alone, and the step's may be far lower."]}, "run_times": ["search for the lowest product with the learned potential PET-MAD and D3(BJ), 2 runs (153 to 163 atoms): 748 to 948 s each on 16 vCPUs (AMD EPYC, Intel Xeon).", "first guesses at the step's saddles with the learned potential PET-MAD and D3(BJ), 2 runs (153 to 163 atoms): 790 to 877 s each on 16 vCPUs (AMD EPYC).", "relaxations with a learned potential, and not DFT, 2 runs (143 to 153 atoms): 27 to 68 s each on one shared H100.", "checks of the proposed structures with the learned potential PET-MAD and D3(BJ), 3 runs (153 to 163 atoms): 56 to 222 s each on 8 vCPUs (AMD EPYC).", "r²SCAN+rVV10 relaxation in our DFT code, with the learned potential PET-MAD choosing the steps, 10 runs (126 to 153 atoms): 38 to 205 s each on 16 vCPUs (AMD EPYC).", "r²SCAN+rVV10 single point in our DFT code, with a search for lower electronic states, 15 runs (126 to 153 atoms): 76 to 391 s each on 16 vCPUs (AMD EPYC, Intel Xeon).", "r²SCAN+rVV10 relaxation of a molecule in our DFT code, with the learned potential PET-MAD choosing the steps (37 atoms): 56 s on 16 vCPUs (AMD EPYC).", "r²SCAN+rVV10 single point of a molecule in our DFT code, with a search for lower electronic states (37 atoms): 48 s on 16 vCPUs (AMD EPYC).", "relaxations with the learned potential PET-MAD and D3(BJ), 2 runs (143 to 153 atoms): 143 to 228 s each on 16 vCPUs (AMD EPYC, Intel Xeon).", "search for the step's paths with the learned potential PET-MAD and D3(BJ) (153 atoms): 5,812 s on 16 vCPUs (Intel Xeon).", "searches for saddles and their ends with a learned potential, and not DFT, 3 runs (153 atoms): 36 to 309 s each on one shared H100.", "turning groups about their bonds, with no energies: 2 s on 4 vCPUs (AMD EPYC).", "r²SCAN+rVV10 search for saddles and their ends in our DFT code, with the learned potential PET-MAD choosing the steps (153 atoms): 3,516 s on 16 vCPUs (AMD EPYC).", "r²SCAN+rVV10 relaxation of a molecule in our DFT code, with the learned potential PET-MAD choosing the steps, 2 runs (10 atoms): 26 s each on 8 vCPUs (AMD EPYC).", "r²SCAN+rVV10 single point of a molecule in our DFT code, with a search for lower electronic states, 2 runs (10 atoms): 25 s each on 8 vCPUs (AMD EPYC).", "rev-vdW-DF2 single point in our DFT code, with a search for lower electronic states, 2 runs (143 to 153 atoms): 51 s each on 16 vCPUs (AMD EPYC).", "RPBE single point in our DFT code, with a search for lower electronic states, 2 runs (143 to 153 atoms): 45 to 70 s each on 16 vCPUs (AMD EPYC).", "HSE06-D3(BJ) single point in our DFT code, with a search for lower electronic states (143 atoms): 28 s on one H100.", "ωB97M-V single point in our DFT code, with a search for lower electronic states (143 atoms): 47 s on one H100.", "rev-vdW-DF2 single point of a molecule in our DFT code, with a search for lower electronic states (10 atoms): 21 s on 8 vCPUs (AMD EPYC).", "RPBE single point of a molecule in our DFT code, with a search for lower electronic states (10 atoms): 13 s on 8 vCPUs (AMD EPYC).", "HSE06-D3(BJ) single point of a molecule in our DFT code, with a search for lower electronic states (10 atoms): 29 s on 8 vCPUs (AMD EPYC).", "ωB97M-V single point of a molecule in our DFT code, with a search for lower electronic states (10 atoms): 61 s on 8 vCPUs (AMD EPYC).", "HSE06-D3(BJ) single point in our DFT code, with a search for lower electronic states (153 atoms): 19 s on one H200.", "ωB97M-V single point in our DFT code, with a search for lower electronic states (153 atoms): 45 s on one H200.", "rev-vdW-DF2 single points on 3 structures in our DFT code, with a search for lower electronic states (153 atoms): 202 s on 16 vCPUs (AMD EPYC).", "RPBE single points on 3 structures in our DFT code, with a search for lower electronic states (153 atoms): 174 s on 16 vCPUs (AMD EPYC).", "HSE06-D3(BJ) single points on 3 structures in our DFT code, with a search for lower electronic states (153 atoms): 64 s on one H200.", "ωB97M-V single points on 3 structures in our DFT code, with a search for lower electronic states (153 atoms): 127 s on one H200.", "r²SCAN+rVV10 force constants by finite differences in our DFT code, 4 runs (143 to 153 atoms): 505 to 1,124 s each on 16 vCPUs (AMD EPYC, Intel Xeon).", "r²SCAN+rVV10 force constants by finite differences in our DFT code (10 atoms): 277 s on 8 vCPUs (AMD EPYC)."]}